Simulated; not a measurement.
{"formula": "Na3PaPu2Se6", "space_group": "C2/m", "property": "Bader charges", "method": {"name": "r²SCAN+rVV10, with Bader's analysis of the density", "program": "our DFT code", "known_error": "In our tests on over 100 crystals, our DFT code's and VASP's mean charges of an element differed by 0.01 e in the median, and by about 0.3 e at most, in perchlorates, where our DFT code's match a calculation with all the electrons."}, "notes": ["A Bader charge is not an oxidation state: in a salt it's usually smaller, and in an alloy it also counts how the atoms share the space.", "Our own script averages the atoms' charges, and gives any maximum of the density on a bond between two like atoms of a non-metal or metalloid to those atoms.", "Electrons between the atoms, as in an electride, count as an atom's unless the density has a maximum there.", "The values leave out spin–orbit coupling.", "The remaining notes are on the crystal's structure and ground state.", "Few compounds of Pa have been made, so a missing competing phase is likelier than usual.", "A partly filled 5f shell has several states in r²SCAN, and a calculation can end in one that is up to 0.1 eV per atom above the lowest, with another gap and another ranking of the magnetic orders.", "The ground state's moments on protactinium and plutonium are the spins alone, without the orbital moments that spin–orbit coupling brings. The real moments on protactinium and plutonium, and their order, may be quite different, or they may vanish.", "r²SCAN puts the filled 5f levels of protactinium and plutonium too high and the empty ones too low, which can close a gap, and then makes its magnetic order unreliable.", "r²SCAN+rVV10 can give a metal moments that are too large, or that the real one lacks, and can choose the wrong order."], "caution": "The crystal's structure or ground state is in some doubt; see the notes after the results.", "values": {"mean_charges_e": {"Na": 0.86, "Pa": 2.06, "Pu": 1.61, "Se": -1.31}, "mean_basin_volumes_Å3": {"Na": 9.6, "Pa": 21.6, "Pu": 22.2, "Se": 37.0}}, "structure": {"cell": {"a": 7.297, "b": 12.716, "c": 7.267, "beta": 109.76}, "sites": [["Na", "2a", 0, 0, 0], ["Na", "4g", 0, 0.3316, 0], ["Pa", "2d", 0, 0.5, 0.5], ["Pu", "4h", 0, 0.1666, 0.5], ["Se", "4i", 0.2527, 0, 0.7367], ["Se", "8j", 0.2417, 0.3375, 0.739]], "relaxed_in": "r²SCAN+rVV10", "starting_structure": "a calculated one from the Alexandria database"}, "ground_state": {"method": "r²SCAN+rVV10", "program": "our DFT code", "energy_above_hull_meV_per_atom": 2, "magnetic_order": "ferromagnetic", "kind_of_order_is_decided_in_this_method": false}, "notes_on_the_results": {"notes": ["The remaining notes are on the crystal's structure and ground state.", "The magnetic order is undecided, since the lowest states are too close to rank with confidence."]}, "run_times": {"this_property": ["Our DFT code, r²SCAN+rVV10 single point with Bader charges (12 atoms, 320 k-points, spin-polarised): 5.4 min on 32 vCPUs (AMD EPYC)."]}}